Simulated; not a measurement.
{"formula": "AlP3O9", "space_group": "P2_1/c", "property": "orbital make-up of the electronic states", "method": {"name": "r²SCAN, with Löwdin's projections of the states", "program": "our DFT code", "known_error": "In our tests on 61 crystals, our DFT code and VASP agreed within 0.05 eV on a centre and 1 point on a share nine times in ten, but another choice of orbitals often changes a share by 10 to 60% of itself, and typically moves a centre by 0.1 eV, or by 0.3 for an early metal's d and 0.7 for a metal's p."}, "notes": ["Our DFT code projects the states on free atoms' orbitals, made orthogonal by Löwdin's method, and our own script averages over energy, so counts and shares are approximate.", "A shell's centre is the mean energy of the middle 80% of its filled states, over all its element's atoms, and its marks are the means around their 10% and 90% points. Its count includes its share of the bonds, so a formally empty shell has one too.", "What a shell has below the lowest energy that is counted, as in the 2s bands of N, O and F, is left out, so its count can be short.", "Energies are from the valence-band top, and states are counted down to −12 eV. A shell may have gaps between its marks, so its centre is a mean and needn't be a level. Weight in a distant band can pull a mark far out, and the centre too.", "The shares of the highest filled and the lowest empty state are means over any states that are degenerate with them. Those within 0.3 eV can differ, since a flatter band nearby can outweigh that state.", "The remaining notes are on the crystal's structure and ground state.", "The gap in r²SCAN is typically 20 to 30% too narrow, by our tests."], "caution": "Some of these results are doubtful; see the notes after them.", "structure": {"cell": {"a": 6.108, "b": 15.115, "c": 8.218, "beta": 105.13}, "sites": [["Al", "4e", 0.1149, 0.1381, 0.3768], ["P", "4e", 0.1451, 0.0443, 0.718], ["P", "4e", 0.2013, 0.1627, 0.017], ["P", "4e", 0.4154, 0.6128, 0.2096], ["O", "4e", 0.0548, 0.0151, 0.3395], ["O", "4e", 0.0655, 0.1542, 0.142], ["O", "4e", 0.1497, 0.0764, 0.9024], ["O", "4e", 0.1652, 0.1216, 0.6111], ["O", "4e", 0.1746, 0.2416, 0.9076], ["O", "4e", 0.1945, 0.6581, 0.1447], ["O", "4e", 0.3743, 0.5121, 0.2536], ["O", "4e", 0.4226, 0.1148, 0.3972], ["O", "4e", 0.4656, 0.1523, 0.1084]], "relaxed_in": "r²SCAN", "starting_structure": "a measured one from the Crystallography Open Database"}, "values": {"filled_shells": {"Al 3p": {"electrons_per_atom": 0.7, "centre_eV": -5.21, "lower_mark_eV": -6.9, "upper_mark_eV": -2.5}, "P 3p": {"electrons_per_atom": 1.1, "centre_eV": -5.64, "lower_mark_eV": -9.8, "upper_mark_eV": -1.7}, "O 2p": {"electrons_per_atom": 5.0, "centre_eV": -2.85, "lower_mark_eV": -7.4, "upper_mark_eV": -0.5}}, "shares_within_0.3_eV_of_the_valence_band_top_percent": {"O 2p": 96, "P 3p": 1, "the rest": 2}, "shares_within_0.3_eV_of_the_conduction_band_bottom_percent": {"O 2p": 6, "Al 3p": 4, "P 3p": 2, "the rest": 88}, "shares_of_the_highest_filled_state_percent": {"O 2p": 97, "P 3p": 1, "the rest": 2}, "shares_of_the_lowest_empty_state_percent": {"O 2p": 5, "P 3p": 1, "the rest": 94}}, "ground_state": {"method": "r²SCAN", "program": "our DFT code", "energy_above_hull_meV_per_atom": 0, "magnetic_order": "none"}, "notes_on_the_results": {"notes": ["The rest of the states lies in shells that aren't named, such as most elements' outer s, or in no orbital, as between the atoms. At the conduction-band bottom it is so large that the named shells are a poor description."]}, "run_times": {"this_property": ["Our DFT code, r²SCAN single point with density of states (52 atoms, 60 k-points, 280-point k-mesh for the density of states): 2.7 min on 16 vCPUs (AMD EPYC)."]}}